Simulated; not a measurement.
{"title": "Ligand exchange on a hydrogen-ended face, on Si(100)-(2×1), with one H on each dimer atom: BH₃ monomer binds at Si–H and loses H as H₂", "sort": "ligand exchange on a hydrogen-ended face", "process": "Steps of this sort occur in a precursor's half-cycle of atomic layer deposition. These molecules and this surface are one of many combinations that were calculated for comparison, and need not be a working process.", "equation": "Si–H* + BH₃ → Si–BH₂* + H₂", "notation": "A star marks what is bound to the surface. BH₃ arrives as a monomer. Such compounds can form dimers or chains, and the energies leave out what it takes to part those.", "surface": "Si(100)-(2×1), with one H on each dimer atom", "molecules": ["BH₃, borane", "H₂, hydrogen"], "series": [{"series": "on several surfaces: BH₃ monomer binds at X–H and loses H as H₂", "what_changes": "the surface", "here": "Si(100)-(2×1), with one H on each dimer atom"}, {"series": "on Si(100)-(2×1), with one H on each dimer atom: BL₃ binds at Si–H and loses L as HL", "what_changes": "the ligand L", "here": "H (monomer)"}, {"series": "on Si(100)-(2×1), with one H on each dimer atom: a precursor of B binds at Si–H and loses H as H₂", "what_changes": "the rest of the precursor", "here": "BH₃ monomer"}], "method": {"slab": "The slab was cut from the bulk crystal, with 7 atomic layers and an H-capped back. The lowest 2 layers and their H are held. The cell has r²SCAN+rVV10's own lattice constants. This is the flat monohydride, whereas a wafer that was last cleaned in HF is rougher and richer in H. For this record DFT relaxed all but the 32 held atoms of the slab's 80 (Si₅₆H₂₄), in a periodic cell of 10.87 by 10.87 Å at 90° (1.18 nm²) that is 25 Å high. Any DFT that went into making the slab beforehand, as for its lattice constants, was done in our DFT code, another plane-wave PAW code.", "dft": "Plane-wave PAW DFT in VASP 6.6.1, with a cutoff of 500 eV, a 2×2 mesh of k-points shifted from Γ by 0.5 and 0.5 of a step, Gaussian smearing of 0.01 eV and a dipole correction. Each gas is one molecule in a box, at the same cutoff. The PAW datasets are VASP's B_GW, H_GW and Si, whose projectors are applied in real space on slabs. Structures were converged on r²SCAN+rVV10's own forces, to 0.03 eV/Å unless a doubt says otherwise, by our optimiser, in which a learned potential only chooses the next point, or for some of this step's minima by a preconditioned L-BFGS on DFT's forces alone. Each energy is then a single point from a fresh start, with its total moment held at a whole number. Where a closed shell on a slab had orbitals that polarise easily, or a narrow gap, a start with opposed moments was tried too, and a triplet if that won, if the gap was narrow or, in r²SCAN+rVV10, if one atom had filled and empty levels close together. A molecule with a small gap was tried at other total moments. Other methods began from r²SCAN+rVV10's moments, and on a slab kept an open shell's total. The lowest state is given, and that search can miss a lower one. The values in HSE06-D3(BJ), rev-vdW-DF2 and RPBE are such single points on r²SCAN+rVV10's structures, and not those methods' own minima or saddles. RPBE has no dispersion term, so can put a state that dispersion binds, as it does a large adsorbed molecule, far too high. Short launches in RPBE start each run, seed its spins, and print the charges of r²SCAN+rVV10's orbitals, which they then hold still. Their energies and forces, of which VASP can warn, aren't used.", "search": "Paths were searched with the potential PET-MAD (PET-MAD-S 1.6, learned from r²SCAN without spin), with D3(BJ) added. From 2 choices of reacting atoms it relaxed 205 poses with the bonds half made, tried to climb from 17 of them to saddles, and drove the bonds from 52 other starts, and found 1 path. A second learned potential made 79 further searches for saddles and relaxed 200 poses of the adsorbed gas. One of the lowest paths was then tried in DFT. A lower path, or another reaction altogether, may exist. Any barrier between the gas and the path's start wasn't searched for in DFT.", "clusters": "A value “on a cluster” is the slab's in HSE06-D3(BJ), plus the named method's less HSE06-D3(BJ)'s on H13BSi4, which is cut from each structure around the reacting atoms, with H on its 8 cut bonds. A gas is its own cluster. Those runs are PySCF's, all-electron and scalar-relativistic (X2C), with density fitting and no counterpoise correction. The functionals are in x2c-TZVPPall with added diffuse functions, and the VV10 and rVV10 terms are evaluated on densities that were converged without them. CCSD(T) is on restricted Hartree–Fock orbitals in x2c-TZVPPall, with a frozen core, and without the empty natural orbitals that MP2 and HSE06 hardly fill. MP2 adds those orbitals and the step to x2c-QZVPPall with diffuse functions, without extrapolating. Whatever the cluster leaves out, such as most of a molecule's binding by dispersion, stays the hybrid's. In six other cases, ωB97M-V's values on a cluster lay a mean 0.07 eV (6%) from its values on the whole slab in our DFT code, mostly binding more, and 0.19 eV (25%) for one adsorption.", "zero_point_terms": "They are harmonic, from the vibrations of 10 atoms at and around the reacting bonds, with all the others held. Each is for r²SCAN+rVV10's own states, and needn't suit a method whose value is between others. DFT's are from central differences of 0.03 Å, which soften the turning of an X–H, so that a free H₂'s or HF's reads up to about 200i cm⁻¹. "}, "known_errors": ["This sort of step hasn't been checked against measurements. Where 17 of our saddles' energies from the gas were set against experiments, mostly for small molecules on silicon and metals, r²SCAN+rVV10 was off by 0.38 eV on average (70% of their mean size), and too low in 16. On the same structures the error was 0.30 eV (55%) in rev-vdW-DF2, 0.28 eV (51%) in RPBE. These checks, and any counts of repeated searches, are from calculations in our DFT code, another code. On our DFT code's structures for 81 cases, VASP's barriers and energies differed from that code's by a mean 0.016 eV in r²SCAN+rVV10 (1.4% of their mean size), by 0.009 eV or less in HSE06-D3(BJ) and RPBE (under 1%), and by 0.031 eV in rev-vdW-DF2 (3%). In the 38 quickest of 64 cases that were repeated whole, r²SCAN+rVV10's values differed by a median 0.013 eV (1%). But three of those searches ended with another path or site, and had values up to fourfold, or 1.5 eV, apart.", "In 97 random steps of this kind, searched with one potential, a second search with twice the tries found a path more than 0.1 eV lower, or one with no barrier, in 16, where barriers averaged 0.9 eV. Three slower ones hadn't ended, and neither search can find a mechanism that wasn't among its routes.", "In our DFT code, a finer k-mesh moved barriers and reaction energies by under 0.01 eV on average (under 1%), and by 0.17 eV at most.", "Energies are electronic ones, extrapolated to no smearing, with no zero-point, thermal or entropy terms and no spin–orbit coupling. They hold for this slab and coverage, and the slab's size wasn't varied for this case."], "doubts": ["Some of these results are doubtful; see the notes after them."], "reacting_bonds": {"site_and_mechanism": "at a SiH bonded to three Si, with that group's own hydrogen", "bonds_to_form": ["H79–H83", "B81–Si55"], "bonds_to_break": ["Si55–H79", "B81–H83"]}, "outcome": "No saddle was found. The path rose to a shallow minimum 0.47 eV above its start. So as far as it was followed, the step needs only the rise to the products apart. The rest of the way to the gas wasn't calculated.", "values": [{"quantity": "rise with no saddle", "definition": "The energy of the products apart less that of the adsorbed complex. r²SCAN+rVV10 found no saddle on the way. The other methods didn't test for one.", "eV": {"r²SCAN+rVV10": 0.79, "CCSD(T) on a cluster": 0.74, "HSE06-D3(BJ)": 0.87, "rev-vdW-DF2": 0.7, "RPBE": 0.61, "ωB97M-V on a cluster": 0.79}, "agreement": "The slab's 3 methods with dispersion span 0.17 eV, or 22% of r²SCAN+rVV10's value.", "zero_point_term_to_add_eV": {"r²SCAN+rVV10": -0.21}}, {"quantity": "adsorption energy", "definition": "The energy of the adsorbed complex less that of the reactants apart. It's negative where the gas binds, before it reacts. Only places near the reacting sites were searched.", "eV": {"r²SCAN+rVV10": -0.83, "CCSD(T) on a cluster": -0.63, "HSE06-D3(BJ)": -0.92, "rev-vdW-DF2": -0.81, "RPBE": -0.46, "ωB97M-V on a cluster": -0.7}, "agreement": "The slab's 3 methods with dispersion agree on the sign, and span 0.11 eV, or 13% of r²SCAN+rVV10's value. RPBE, without dispersion, has the same sign as r²SCAN+rVV10.", "zero_point_term_to_add_eV": {"r²SCAN+rVV10": 0.12}}, {"quantity": "reaction energy", "definition": "The energy of the products apart less that of the reactants apart. It's negative where the step releases energy. The surface after was relaxed from this path's end, and may not be in its lowest form.", "eV": {"r²SCAN+rVV10": -0.04, "CCSD(T) on a cluster": 0.11, "HSE06-D3(BJ)": -0.05, "rev-vdW-DF2": -0.12, "RPBE": 0.15, "ωB97M-V on a cluster": 0.09}, "agreement": "The slab's 3 methods with dispersion agree on the sign, and span 0.08 eV. RPBE, without dispersion, has the opposite sign to r²SCAN+rVV10. CCSD(T) on a cluster has the opposite sign to r²SCAN+rVV10. ωB97M-V on a cluster has the opposite sign to r²SCAN+rVV10.", "zero_point_term_to_add_eV": {"r²SCAN+rVV10": -0.09}}, {"quantity": "reaction energy to the lowest product found", "definition": "The same equation's energy, to the lowest product found, which DFT relaxed from a like state that this or another case had reached on the same face. This case's series take this value. Its route or site, before it relaxed: with the B bridging the dimer, whose own bond is stretched. In it Si55 is bonded to B81, Si42 and Si47; B81 is bonded to H84, H82, Si55 and Si54.", "eV": {"r²SCAN+rVV10": -0.11, "HSE06-D3(BJ)": -0.15, "rev-vdW-DF2": -0.22, "RPBE": 0.05}, "agreement": "The slab's 3 methods with dispersion agree on the sign, and span 0.11 eV, or 100% of r²SCAN+rVV10's value. RPBE, without dispersion, has the opposite sign to r²SCAN+rVV10."}, {"quantity": "reaction energy before anything leaves", "definition": "The energy of the path's end less that of the reactants apart.", "eV": {"r²SCAN+rVV10": -0.06, "CCSD(T) on a cluster": 0.08, "HSE06-D3(BJ)": -0.08, "rev-vdW-DF2": -0.14, "RPBE": 0.14, "ωB97M-V on a cluster": 0.07}, "agreement": "The slab's 3 methods with dispersion agree on the sign, and span 0.08 eV. RPBE, without dispersion, has the opposite sign to r²SCAN+rVV10. CCSD(T) on a cluster has the opposite sign to r²SCAN+rVV10. ωB97M-V on a cluster has the opposite sign to r²SCAN+rVV10.", "zero_point_term_to_add_eV": {"r²SCAN+rVV10": -0.09}}, {"quantity": "desorption energy of what leaves", "definition": "The energy of the products apart less that of the path's end. It includes the surface's relaxation afterwards, and no barrier to it was searched for.", "eV": {"r²SCAN+rVV10": 0.01, "CCSD(T) on a cluster": 0.02, "HSE06-D3(BJ)": 0.03, "rev-vdW-DF2": 0.02, "RPBE": 0.01, "ωB97M-V on a cluster": 0.02}, "agreement": "The slab's 3 methods with dispersion agree on the sign, and span 0.02 eV.", "zero_point_term_to_add_eV": {"r²SCAN+rVV10": 0.0}}], "notes": ["HSE06-D3(BJ)'s exact exchange is on VASP's coarser grid (PRECFOCK = Fast). "], "states": {"about": "All of these are r²SCAN+rVV10's, unless a key names another method. An atom's number is its place in the cell, and a bonded neighbour is any atom within about 1.3 times the sum of the covalent radii, which at a saddle can be a mere contact. Energies count from the surface before the step, with any arriving gas far away. Stiff vibrations are the harmonic ones above 1300 cm⁻¹, of the atoms around the reacting bonds alone. A slab's gap and edges are those of the whole thin slab at its k-points, surface states and underside included, so they aren't the material's own. Those points omit Γ, so they can overstate even the slab's gap, and serve only to compare states. Where a molecule has no bound empty level, its LUMO is a state of its box. The dipole is the whole cell's, and is positive where its positive end is on top. Bader's charges are left out where their basins were doubtful, and on a slab with covalent bonds between like atoms, where their signs can mislead. Hirshfeld's are on another scale, and are usually several times smaller. ", "in_order": [{"state": "the surface before the step", "is": "a minimum", "lengths_Å": {"Si55–H79": 1.49}, "stiff_vibrations_per_cm": [2152, 2159], "bonded_neighbours_Å": {"Si55": "H79 1.49, Si47 2.35, Si42 2.35, Si54 2.41", "H79": "Si55 1.49"}, "hirshfeld_charges_e": {"Si55": 0.07, "H79": -0.07}, "gap_eV": {"r²SCAN+rVV10": 1.69, "HSE06-D3(BJ)": 2.12}, "band_edges_from_the_vacuum_eV": {"r²SCAN+rVV10": {"highest_filled": -5.26, "lowest_empty": -3.56}, "HSE06-D3(BJ)": {"highest_filled": -5.49, "lowest_empty": -3.37}}, "dipole_e_Å": 0.04}, {"state": "the arriving gas", "is": "a molecule of BH₃", "lengths_Å": {"B81–H83": 1.19}, "stiff_vibrations_per_cm": [2549, 2682, 2685], "bonded_neighbours_Å": {"B81": "H83 1.19, H84 1.19, H82 1.19", "H83": "B81 1.19"}, "hirshfeld_charges_e": {"B81": 0.16, "H83": -0.05}, "homo_lumo_gap_eV": {"r²SCAN+rVV10": 6.29, "HSE06-D3(BJ)": 7.18}}, {"state": "the adsorbed complex", "is": "a minimum off the path, the lowest that was found with the gas whole, which may lie at another site", "energy_eV": -0.83, "lengths_Å": {"B81–H83": 1.22, "B81–H79": 1.32, "B81–Si55": 2.26}, "stiff_vibrations_per_cm": [1582, 1879, 2152, 2414, 2523, 2602], "bonded_neighbours_Å": {"Si55": "H79 1.63, B81 2.26, Si47 2.34, Si42 2.34, Si54 2.44", "H79": "B81 1.32, Si55 1.63", "B81": "H82 1.20, H84 1.20, H83 1.22, H79 1.32, Si55 2.26", "H83": "B81 1.22"}, "hirshfeld_charges_e": {"Si55": 0.14, "H79": -0.01, "B81": -0.09, "H83": -0.05}, "gap_eV": {"r²SCAN+rVV10": 1.68, "HSE06-D3(BJ)": 2.11}, "dipole_e_Å": -0.13, "other_bonds_since_the_reactants": "H79–B81 formed"}, {"state": "the path's start", "is": "a minimum", "energy_eV": -0.53, "lengths_Å": {"H79–H83": 0.92, "B81–Si55": 2.05, "Si55–H79": 2.21, "B81–H83": 1.32}, "other_bonds_since_the_reactants": "H79–B81 formed"}, {"state": "the path's end", "is": "a minimum", "energy_eV": -0.06, "lengths_Å": {"H79–H83": 0.74, "B81–Si55": 1.93, "Si55–H79": 4.55, "B81–H83": 3.95}, "stiff_vibrations_per_cm": [2159, 2544, 2648, 4373], "bonded_neighbours_Å": {"Si55": "B81 1.93, Si47 2.34, Si54 2.39, Si42 2.45", "H79": "H83 0.74", "B81": "H84 1.19, H82 1.20, Si55 1.93", "H83": "H79 0.74"}, "hirshfeld_charges_e": {"Si55": 0.05, "H79": 0.0, "B81": -0.04, "H83": 0.0}, "gap_eV": {"r²SCAN+rVV10": 1.64, "HSE06-D3(BJ)": 2.06}, "dipole_e_Å": -0.03}, {"state": "the surface after the step", "is": "a minimum", "lengths_Å": {"B81–Si55": 1.93}, "stiff_vibrations_per_cm": [2158, 2542, 2648], "bonded_neighbours_Å": {"Si55": "B81 1.93, Si47 2.34, Si54 2.39, Si42 2.45", "B81": "H84 1.19, H82 1.20, Si55 1.93"}, "hirshfeld_charges_e": {"Si55": 0.05, "B81": -0.04}, "gap_eV": {"r²SCAN+rVV10": 1.63, "HSE06-D3(BJ)": 2.06}, "band_edges_from_the_vacuum_eV": {"r²SCAN+rVV10": {"highest_filled": -5.37, "lowest_empty": -3.74}, "HSE06-D3(BJ)": {"highest_filled": -5.62, "lowest_empty": -3.56}}, "dipole_e_Å": -0.03}, {"state": "the leaving gas", "is": "a molecule of H₂", "lengths_Å": {"H79–H83": 0.74}, "stiff_vibrations_per_cm": [4375], "bonded_neighbours_Å": {"H79": "H83 0.74", "H83": "H79 0.74"}, "hirshfeld_charges_e": {"H79": 0.0, "H83": 0.0}, "homo_lumo_gap_eV": {"r²SCAN+rVV10": 10.86, "HSE06-D3(BJ)": 11.46}}]}, "structures": {"about": "Positions in Å of the reacting groups and the atoms that hold them, with the vacuum along +z. The slab is periodic in its plane, so two bonded atoms may be printed a cell apart. The minima and saddles are r²SCAN+rVV10's.", "the path's start": "Si42 6.88 9.44 13.72; Si47 9.58 12.14 13.71; Si54 10.36 8.67 14.93; Si55 8.65 10.37 14.97; H79 9.19 11.25 16.93; B81 7.96 10.85 16.84; H82 7.18 11.75 16.74; H83 8.75 11.41 17.73; H84 7.72 9.85 17.45", "the path's end": "Si42 6.86 9.45 13.77; Si47 9.60 12.16 13.68; Si54 10.40 8.64 14.94; Si55 8.77 10.39 14.96; H79 8.93 11.30 19.42; B81 7.26 10.45 16.17; H82 6.49 11.36 16.08; H83 8.35 11.58 19.80; H84 7.07 9.57 16.94"}, "notes_on_the_results": {"doubts": ["The path's start is a minimum at -0.53 eV in r²SCAN+rVV10, in which Si55–H79 parted already. No saddle was located for that, and the path covers only the way on from there."]}, "run_times": ["search for the step's paths with the learned potential PET-MAD and D3(BJ) (84 atoms): 6,448 s on 16 vCPUs (AMD EPYC).", "first guesses at the step's saddles with the learned potential PET-MAD and D3(BJ) (84 atoms): 241 s on 16 vCPUs (AMD EPYC).", "searches for saddles and their ends with a learned potential, and not DFT, 2 runs (84 atoms): 6 to 168 s each on one shared H100.", "relaxations with a learned potential, and not DFT, 2 runs (82 to 84 atoms): 19 to 36 s each on one shared H100.", "checks of the proposed structures with the learned potential PET-MAD and D3(BJ), 2 runs (84 atoms): 22 to 23 s each on 8 vCPUs (Intel Xeon).", "search for the lowest product with the learned potential PET-MAD and D3(BJ) (84 atoms): 235 s on 16 vCPUs (AMD EPYC).", "single points of a molecule or a capped cluster in HSE06-D3(BJ), ωB97M-V, r²SCAN+rVV10, in a triple-zeta basis, in PySCF, 6 runs (2 to 18 atoms): 6 to 98 s each on 8 vCPUs (AMD EPYC, Intel Xeon).", "CCSD(T) of a molecule or a capped cluster in a triple-zeta basis, with MP2 in a quadruple-zeta one, in PySCF, 6 runs (2 to 18 atoms): 5 to 121 s each on 8 vCPUs (AMD EPYC, Intel Xeon)."]}